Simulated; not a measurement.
{"formula": "Cu2AuAl", "space_group": "Pmmn", "property": "relaxed structure and formation energy", "method": {"name": "r²SCAN", "program": "our DFT code", "known_error": "On alloys and other crystals with few anions or none in our tests, it missed measured formation enthalpies by 0.05 eV per atom and volumes by 1.5% on average. Its competing phases and elements may have used any of our builds. Put on one zero, their energies agreed within 0.13 meV per atom in nine of ten, but about one magnetic run in fifty ended in another state."}, "notes": ["A learned potential took the relaxation's first steps, and DFT finished it. No distortion of lower symmetry was looked for, except any that an order of spins or orbitals brings, so the crystal may be unstable against one.", "The values with spin–orbit coupling rest on a further run, with no atom moved. All the others leave it out. In our tests on six compounds, our DFT code and VASP differed by 0.01 eV per atom on average in the coupling's effect on the formation energy.", "The hull is built from a list of measured and predicted phases of these elements, in the same method. Most of those were relaxed by a learned potential and then loosely by DFT, which in a few left the potential's cell as it was.", "In our tests the cohesive energies of 22 transition metals missed by 0.4 eV per atom on average, and a compound carries its elements' errors in proportion.", "The states at the Fermi level are averaged over about 0.1 eV.", "The formation energy is relative to fcc Cu, fcc Au and fcc Al."], "values": {"formation_energy_eV_per_atom": -0.246, "energy_above_hull_meV_per_atom": 0, "cohesive_energy_eV_per_atom": 3.95, "band_gap_eV": 0.0, "states_at_fermi_level_per_eV_per_atom": 0.27, "unenhanced_sommerfeld_coefficient_mJ_per_K2_per_mol_of_atoms": 0.64, "density_g_per_cm3": 10.72, "volume_Å3_per_atom": 13.6, "magnetic_order": "none", "formation_energy_with_spin_orbit_eV_per_atom": -0.263, "band_gap_with_spin_orbit_eV": 0.0, "states_at_fermi_level_with_spin_orbit_per_eV_per_atom": 0.27, "dimensions_of_bonding": 3, "is_polar": false, "nearest_neighbours_Å": {"Cu–Cu": 2.57, "Cu–Al": 2.61, "Au–Al": 2.65}, "neighbours": {"Cu": "4 Cu (2 at 2.57, 1 at 2.63 and 1 at 2.69 Å), 4 Al (1 at 2.61, 2 at 2.66 and 1 at 2.84 Å) and 4 Au (2 at 2.71 and 2 at 2.72 Å) [anticuboctahedron]", "Au": "4 Al (2 at 2.65 and 2 at 2.66 Å) and 8 Cu (4 at 2.71 and 4 at 2.72 Å) [anticuboctahedron]", "Al": "8 Cu (2 at 2.61, 4 at 2.66 and 2 at 2.84 Å) and 4 Au (2 at 2.65 and 2 at 2.66 Å) [anticuboctahedron]"}, "shortest_distances_of_other_pairs_Å": {"Au–Au": 3.7, "Al–Al": 3.81}, "lowest_mixture_of_other_formulas": [{"formula": "Cu10Al3", "space_group": "P6_3/m", "share_of_atoms": 0.552, "formation_energy_eV_per_atom": -0.188, "structure_is_by_analogy": true}, {"formula": "CuAu4Al2", "space_group": "R-3m", "share_of_atoms": 0.429, "formation_energy_eV_per_atom": -0.293, "structure_is_from": "Alexandria"}, {"formula": "Cu3Au", "space_group": "Pm-3m", "share_of_atoms": 0.019, "formation_energy_eV_per_atom": -0.041, "structure_is_from": "the Materials Project"}], "energy_above_that_mixture_meV_per_atom": -17}, "structure": {"origin_choice": 2, "cell": {"a": 4.317, "b": 5.314, "c": 4.742}, "sites": [["Cu", "4e", 0.25, 0.0026, 0.1477], ["Au", "2a", 0.25, 0.25, 0.6468], ["Al", "2b", 0.25, 0.75, 0.6759]], "relaxed_in": "r²SCAN", "before_relaxation": {"source": "a guess, made by putting other elements into another crystal's structure, and relaxing or resizing it with learned potentials", "space_group": "Pmmn", "origin_choice": 2, "cell": {"a": 4.338, "b": 5.34, "c": 4.713}, "sites": [["Cu", "4e", 0.25, 0.0009, 0.1504], ["Au", "2a", 0.25, 0.25, 0.6519], ["Al", "2b", 0.25, 0.75, 0.6749]]}}, "notes_on_the_results": {"notes": ["An estimate puts this formula's other structure higher. It rests on a stored DFT result in VASP's r²SCAN, shifted by a fit to the scale of our DFT code's r²SCAN. Only the shift depends on a structure that a learned potential relaxed. The nearest is in space group I4/mmm, and is estimated to lie about 10 meV per atom higher.", "The relaxed crystal is itself among the listed phases, one built by analogy with a form of Cu₂AuGa.", "No lower state came from starting with parallel spins."]}, "run_times": {"relaxation_and_ground_state": ["The learned potential PET-MAD, first guess at the structure, which DFT may not use (8 atoms): 17 s on 4 vCPUs (AMD EPYC).", "Our DFT code, r²SCAN single point, 5 runs (8 atoms): from 8 s (96 k-points, spin-polarised) to 20 s (864 k-points) on 4 vCPUs (AMD EPYC), summing to 66 s.", "Our DFT code, r²SCAN relaxation (8 atoms, 360 k-points, 6 steps): 10 s on 16 vCPUs (AMD EPYC).", "Our DFT code, r²SCAN single point with band energies (8 atoms, 420 k-points, bands at 325 k-points): 12 s on 16 vCPUs (AMD EPYC).", "Our DFT code, r²SCAN single point with density of states (8 atoms, 216 k-points, 1,728-point k-mesh for the density of states): 7 s on 16 vCPUs (AMD EPYC).", "Our DFT code, r²SCAN+SOC single point with density of states (8 atoms, 216 k-points, 1,728-point k-mesh for the density of states): 25 s on 16 vCPUs (AMD EPYC).", "Together these used 20 vCPU-minutes."]}}